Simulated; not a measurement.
{"title": "Dissociative adsorption, on bare Mo(110): Si₂H₆ dissociates at its bond to SiH₃", "sort": "dissociative adsorption", "process": "Steps of this sort occur in chemical vapour and atomic layer deposition. These molecules and this surface are one of many combinations that were calculated for comparison, and need not be a working process.", "equation": "Si₂H₆ → SiH₃* + SiH₃*", "notation": "A star marks what is bound to the surface. SiH₃ is silyl.", "surface": "bare Mo(110)", "molecules": ["Si₂H₆, disilane"], "series": [{"series": "on several surfaces: Si₂H₆ dissociates at its bond to SiH₃", "what_changes": "the surface", "here": "bare Mo(110)"}, {"series": "on bare Mo(110): SiH₃L dissociates at its bond to L", "what_changes": "the ligand L", "here": "SiH₃"}], "method": {"slab": "The slab was cut from the bulk crystal, with 4 atomic layers. The lowest 2 are held at the bulk's places. The cell has r²SCAN+rVV10's own lattice constants. For this record DFT relaxed all but the 32 held atoms of the slab's 64 (Mo₆₄), in a periodic cell of 10.89 by 10.89 Å at 109° (1.12 nm²) that is 25 Å high.", "dft": "Plane-wave PAW DFT in our DFT code, with a cutoff of 510 eV (around which the plane waves fade out), a 3×3 mesh of k-points centred on Γ, Gaussian smearing of 0.2 eV and a dipole correction. Each gas is one molecule in a box, at the same cutoff. Structures were converged on r²SCAN+rVV10's own forces, to 0.03 eV/Å unless a doubt says otherwise, by our optimiser, in which a learned potential only chooses the next point. Each energy is then a single point with a search for lower electronic states, magnetic ones included. The values in rev-vdW-DF2 and RPBE are such single points on r²SCAN+rVV10's structures, and not those methods' own minima or saddles. RPBE has no dispersion term, so can put a state that dispersion binds, as it does a large adsorbed molecule, far too high.", "search": "Paths were searched with the potential PET-MAD (PET-MAD-S 1.6, learned from r²SCAN without spin), with D3(BJ) added. From 3 choices of reacting atoms it relaxed 160 poses with the bonds half made, tried to climb from 3 of them to saddles, and drove the bonds from 20 other starts, and found 5 paths, repeats included. The choices were of these sorts: over one Mo atom; with the molecule's Si brought to a Mo atom bonded to ten Mo, and its Si to a Mo atom bonded to ten Mo; with only the ligand brought to a Mo atom bonded to ten Mo. A second learned potential made 68 further searches for saddles and relaxed 200 poses of the adsorbed gas. One of the lowest paths was then tried in DFT. A lower path, or another reaction altogether, may exist. Any barrier between the gas and the path's start wasn't searched for in DFT.", "zero_point_terms": "They are harmonic, from the vibrations of 9 atoms at and around the reacting bonds, with all the others held. Each is for r²SCAN+rVV10's own states, and needn't suit a method whose value is between others."}, "known_errors": ["This sort of step missed our check against measurements. Against 10 barriers from the gas to the dissociation of H₂, CH₄ and NH₃ on elemental metals, derived from experiments, r²SCAN+rVV10 was off by 0.34 eV on average (55% of their mean size), and too low in 9. Of 24 differences over 0.3 eV between those cases, r²SCAN+rVV10 had the right sign in 24, and was off by 0.26 eV (35%) on average. Most of the references are for a rigid face, where ours relaxes. That of H₂ on Ru is on the way in from the gas, where ours is a later saddle. No precursor was checked.", "In 97 random steps of this kind, searched with one potential, a second search with twice the tries found a path more than 0.1 eV lower, or one with no barrier, in 16, where barriers averaged 0.9 eV. Three slower ones hadn't ended, and neither search can find a mechanism that wasn't among its routes.", "On our structures, mostly of non-metals, VASP's single points repeated 133 of r²SCAN+rVV10's barriers to 0.008 eV on average (1% of their mean size), and 159 reaction energies to 0.012 eV (1%). A finer k-mesh moved such values by under 0.01 eV on average (under 1%), and by 0.17 eV at most.", "Energies are electronic ones, extrapolated to no smearing, with no zero-point, thermal or entropy terms and no spin–orbit coupling. They hold for this slab and coverage, and the slab's size wasn't varied for this case."], "reacting_bonds": {"site_and_mechanism": "over one Mo atom", "bonds_to_break": ["Si65–Si69"], "pairs_that_the_search_drew_together": ["Si65–Mo52", "Si69–Mo52"]}, "outcome": "No barrier was found along this path. DFT followed it downhill to the reacted state. It starts 0.36 eV below the reactants apart, with the gas's nearest atom 3.4 Å from one of the surface's. The gas can also stop partly split, as the adsorbed complex, and the barrier from that is unknown.", "values": [{"quantity": "barrier from the path's start to its end", "definition": "No saddle was found, in r²SCAN+rVV10. The other methods didn't test that.", "eV": {"r²SCAN+rVV10": 0.0}}, {"quantity": "adsorption energy", "definition": "The energy of the adsorbed complex less that of the reactants apart. It's negative where the gas binds. Only places near the reacting sites were searched. In that state Si65–Si69 is already 24% longer than in the gas, so the molecule is partly split, and a whole one may bind far less.", "eV": null, "withheld_because": ["In that adsorbed state the molecule has all but split, into two neighbouring SiH₃ groups on the metal, with Si–Si at about 2.9 Å."]}, {"quantity": "reaction energy", "definition": "The energy of the path's end less that of the reactants apart. It's negative where the step releases energy. The product is the minimum in which this path ends, and may not be the lowest.", "eV": {"r²SCAN+rVV10": -5.11, "rev-vdW-DF2": -4.53, "RPBE": -3.5}, "agreement": "The slab's 2 methods with dispersion agree on the sign, and span 0.58 eV, or 11% of r²SCAN+rVV10's value. RPBE, without dispersion, has the same sign as r²SCAN+rVV10.", "zero_point_term_to_add_eV": {"r²SCAN+rVV10": -0.12}}], "notes": ["A separate search over sites and conformers found no product of this equation alone that lies more than 0.05 eV below this path's."], "states": {"about": "All of these are r²SCAN+rVV10's, unless a key names another method. An atom's number is its place in the cell, and a bonded neighbour is any atom within about 1.3 times the sum of the covalent radii, which at a saddle can be a mere contact. Energies count from the surface before the step, with any arriving gas far away. Stiff vibrations are the harmonic ones above 1300 cm⁻¹, of the atoms around the reacting bonds alone. Bader's charges are left out where their basins were doubtful, and on a slab with covalent bonds between like atoms, where their signs can mislead. Löwdin's are on another scale, and are too positive by the electrons that their orbitals miss, as their mean shows. Where a molecule has no bound empty level, its LUMO is a state of its box. A d band's centre is taken from 10 eV below the Fermi level to 5 eV above. The dipole is the whole cell's, and is positive where its positive end is on top.", "in_order": [{"state": "the surface before the step", "is": "a minimum", "bonded_neighbours_Å": {"Mo52": "10 Mo at 2.65 to 3.14"}, "bader_charges_e": {"Mo52": -0.07}, "loewdin_charges_e": {"Mo52": 0.08, "mean of all atoms": 0.12}, "work_function_eV": 4.74, "d_band_centres_from_the_fermi_level_eV": {"Mo52": -0.34}, "dipole_e_Å": 0.08}, {"state": "the arriving gas", "is": "a molecule of Si₂H₆", "lengths_Å": {"Si65–Si69": 2.33}, "stiff_vibrations_per_cm": [2207, 2215, 2216, 2216, 2226, 2226], "bonded_neighbours_Å": {"Si65": "H66 1.48, H67 1.48, H68 1.48, Si69 2.33", "Si69": "H72 1.48, H70 1.48, H71 1.48, Si65 2.33"}, "loewdin_charges_e": {"Si65": 0.4, "Si69": 0.4, "mean of all atoms": 0.05}, "homo_lumo_gap_eV": {"r²SCAN+rVV10": 7.19}}, {"state": "the adsorbed complex", "is": "a minimum off the path, the lowest that was found with the gas whole, which may lie at another site", "energy_eV": -4.83, "lengths_Å": {"Si65–Si69": 2.89, "Si69–Mo51": 2.48, "Si65–Mo52": 2.51}, "stiff_vibrations_per_cm": [1485, 1490, 1507, 1549, 2184, 2200], "bonded_neighbours_Å": {"Mo51": "H70 1.83, Si69 2.48, 10 Mo at 2.70 to 3.17", "Mo52": "Si65 2.51, Si69 2.56, 10 Mo at 2.70 to 3.18", "Si65": "H68 1.49, H66 1.68, H67 1.71, Mo52 2.51, Mo49 2.51, Mo53 2.58, Si69 2.89", "Si69": "H71 1.48, H72 1.72, H70 1.75, Mo51 2.48, Mo56 2.55, Mo52 2.56, Si65 2.89"}, "bader_charges_e": {"Mo51": 0.12, "Mo52": 0.14, "Si65": 1.32, "Si69": 1.21, "sum over the atoms from the gas": -1.1}, "loewdin_charges_e": {"Mo51": 0.1, "Mo52": 0.16, "Si65": 0.19, "Si69": 0.16, "mean of all atoms": 0.11}, "work_function_eV": 4.5, "dipole_e_Å": 0.2, "other_bonds_since_the_reactants": "Mo49–Si65, Mo49–H67, Mo51–Si69, Mo51–H70, Mo53–Si65, Mo53–H66, Mo56–Si69 and Mo56–H72 formed"}, {"state": "the path's start", "is": "no minimum, but the point from which DFT's free relaxation began, as the potential's search placed it", "energy_eV": -0.36, "lengths_Å": {"Si65–Si69": 2.35, "Si65–Mo52": 4.27, "Si69–Mo52": 4.26}}, {"state": "the path's end", "is": "a minimum", "energy_eV": -5.11, "lengths_Å": {"Si65–Si69": 3.53, "Si65–Mo52": 2.51, "Si69–Mo52": 2.51}, "stiff_vibrations_per_cm": [1494, 1496, 1498, 1500, 2190, 2194], "bonded_neighbours_Å": {"Mo52": "Si65 2.51, Si69 2.51, 10 Mo at 2.74 to 3.20", "Si65": "H68 1.49, H67 1.72, H66 1.72, Mo52 2.51, Mo51 2.53, Mo56 2.53", "Si69": "H72 1.49, H70 1.72, H71 1.72, Mo52 2.51, Mo49 2.53, Mo64 2.53"}, "bader_charges_e": {"Mo52": 0.22, "Si65": 1.25, "Si69": 1.25, "sum over the atoms from the gas": -1.19}, "loewdin_charges_e": {"Mo52": 0.2, "Si65": 0.15, "Si69": 0.15, "mean of all atoms": 0.11}, "work_function_eV": 4.46, "dipole_e_Å": 0.22, "other_bonds_since_the_reactants": "Mo49–Si69, Mo49–H71, Mo51–Si65, Mo51–H66, Mo56–Si65, Mo56–H67, Mo64–Si69 and Mo64–H70 formed"}]}, "structures": {"about": "Positions in Å of the reacting groups and the atoms that hold them, with the vacuum along +z. The slab is periodic in its plane, so two bonded atoms may be printed a cell apart. The minima and saddles are r²SCAN+rVV10's.", "the path's start": "Mo49 3.63 5.13 12.60; Mo51 5.45 0.00 12.60; Mo52 4.54 2.57 12.58; Mo56 7.26 2.57 12.60; Mo64 1.82 2.57 12.60; Si65 5.47 1.86 16.68; H66 5.20 0.58 15.97; H67 6.65 2.51 16.04; H68 5.83 1.55 18.09; Si69 3.59 3.28 16.67; H70 2.42 2.62 16.04; H71 3.87 4.55 15.94; H72 3.24 3.62 18.08", "the path's end": "Mo49 3.63 5.15 12.64; Mo51 5.44 -0.01 12.64; Mo52 4.54 2.57 12.77; Mo56 7.27 2.57 12.64; Mo64 1.80 2.56 12.64; Si65 5.98 1.55 14.55; H66 5.98 -0.17 14.40; H67 7.60 2.12 14.40; H68 6.04 1.50 16.03; Si69 3.10 3.59 14.55; H70 1.48 3.02 14.40; H71 3.09 5.30 14.40; H72 3.03 3.63 16.03"}, "run_times": ["search for the step's paths with the learned potential PET-MAD and D3(BJ) (72 atoms): 1,084 s on 16 vCPUs (Intel Xeon).", "first guesses at the step's saddles with the learned potential PET-MAD and D3(BJ) (72 atoms): 165 s on 16 vCPUs (Intel Xeon).", "searches for saddles and their ends with a learned potential, and not DFT, 2 runs (72 atoms): 11 to 106 s each on one shared H100.", "relaxations with a learned potential, and not DFT, 2 runs (72 atoms): 39 to 41 s each on one shared H100.", "checks of the proposed structures with the learned potential PET-MAD and D3(BJ), 2 runs (72 atoms): 14 to 50 s each on 8 vCPUs (AMD EPYC).", "r²SCAN+rVV10 relaxation in our DFT code, with the learned potential PET-MAD choosing the steps, 3 runs (64 to 72 atoms): 123 to 155 s each on 16 vCPUs (AMD EPYC).", "r²SCAN+rVV10 single point in our DFT code, with a search for lower electronic states, 5 runs (64 to 72 atoms): 494 to 744 s each on 16 vCPUs (AMD EPYC).", "r²SCAN+rVV10 relaxation of a molecule in our DFT code, with the learned potential PET-MAD choosing the steps (8 atoms): 28 s on 8 vCPUs (AMD EPYC).", "r²SCAN+rVV10 single point of a molecule in our DFT code, with a search for lower electronic states (8 atoms): 34 s on 8 vCPUs (AMD EPYC).", "r²SCAN+rVV10 search for saddles and their ends in our DFT code, with the learned potential PET-MAD choosing the steps (72 atoms): 969 s on 16 vCPUs (AMD EPYC).", "search for the lowest product with the learned potential PET-MAD and D3(BJ) (72 atoms): 106 s on 16 vCPUs (AMD EPYC).", "rev-vdW-DF2 single point of a molecule in our DFT code, with a search for lower electronic states (8 atoms): 33 s on 8 vCPUs (Intel Xeon).", "RPBE single point of a molecule in our DFT code, with a search for lower electronic states (8 atoms): 13 s on 8 vCPUs (AMD EPYC).", "rev-vdW-DF2 single point in our DFT code, with a search for lower electronic states (64 atoms): 246 s on 16 vCPUs (AMD EPYC).", "RPBE single point in our DFT code, with a search for lower electronic states (64 atoms): 235 s on 16 vCPUs (AMD EPYC).", "rev-vdW-DF2 single points on 2 structures in our DFT code, with a search for lower electronic states (72 atoms): 649 s on 16 vCPUs (AMD EPYC).", "RPBE single points on 2 structures in our DFT code, with a search for lower electronic states (72 atoms): 494 s on 16 vCPUs (AMD EPYC).", "r²SCAN+rVV10 force constants by finite differences in our DFT code, 3 runs (64 to 72 atoms): 239 to 1,576 s each on 16 vCPUs (AMD EPYC, Intel Xeon).", "r²SCAN+rVV10 force constants by finite differences in our DFT code (8 atoms): 283 s on 8 vCPUs (Intel Xeon)."]}